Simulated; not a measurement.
{"formula": "Mg4VO5", "space_group": "I4/m", "property": "dielectric response", "method": {"name": "r²SCAN+U (U = 1 eV on V) finite displacements for the vibrations and the Born charges, by forces and Berry phases, and HSE06 perturbation theory for the electronic permittivity, at 0 K, in its magnetic order", "program": "dft", "known_error": "In our tests of this method on magnetic insulators in which HSE06 gave a value, most of them with a U, the electronic permittivity was typically 5% from the measured one (12 crystals, whose mean errors reached 10%), and the static one typically 7% (15, many measured at room temperature, whose mean errors reached 21%)."}, "notes": ["Perturbation theory here doesn't take r²SCAN with spin, so the electronic permittivity is HSE06's, on the same structure.", "The indices and the reflectance, at normal incidence, hold well below the gap and above the vibrations, and the polarisability is by Clausius and Mossotti's relation. A single permittivity is a mean over directions, and the single index and the reflectance follow from the mean electronic permittivity. The principal indices are listed lowest first, and the birefringence is their spread.", "Tensors have x along a and y in the plane of a and b, and a Born tensor is that of the atom at its site's listed position, with a row for each direction of the field. An element's sites are numbered in the structure's order.", "The listed frequencies are harmonic, at Γ and transverse, with each degenerate set given once. Stability away from Γ wasn't calculated.", "The remaining notes are on the crystal's structure and ground state.", "A non-collinear magnetic order, of which none was calculated, may be lower.", "In our tests on oxides, the gap in r²SCAN with a U missed measured ones by 0.5 eV on average, and was about as often too wide as too narrow.", "r²SCAN+U can choose the wrong magnetic order, or give one to a crystal that really has none."], "caution": "The crystal's structure or ground state is in some doubt; see the notes after the results.", "values": {"static_permittivity": 9.51, "electronic_permittivity": 3.34, "ionic_permittivity": 6.17, "refractive_index": 1.83, "principal_refractive_indices": [1.818, 1.818, 1.85], "birefringence": 0.031, "reflectance_below_the_gap": 0.086, "electronic_polarisability_Å3_per_formula_unit": 9.94, "static_permittivity_tensor": [[9.34, 0, 0], [0, 9.34, 0], [0, 0, 9.86]], "electronic_permittivity_tensor": [[3.31, 0, 0], [0, 3.31, 0], [0, 0, 3.42]], "born_charges_e": [{"site": "Mg", "mean": 2.05, "tensor": [[2.02, 0.07, 0], [0.08, 2.11, 0], [0, 0, 2.03]]}, {"site": "V", "mean": 1.72, "tensor": [[1.65, 0.01, 0], [-0.01, 1.65, 0], [0, 0, 1.84]]}, {"site": "O1", "mean": -1.98, "tensor": [[-1.63, -0.04, 0], [0.04, -1.63, 0], [0, 0, -2.68]]}, {"site": "O2", "mean": -1.99, "tensor": [[-1.89, 0.18, 0], [0.15, -2.24, 0], [0, 0, -1.82]]}], "infrared_active_frequencies_cm-1": [272, 289, 369, 386, 402, 430, 512, 527], "permittivity_that_each_adds": [0.13, 0.13, 0.36, 1.71, 1.61, 1.7, 0.22, 0.3], "other_optical_frequencies_cm-1": [299, 315, 336, 338, 410, 418, 429, 449, 461, 486, 504, 560], "highest_polar_longitudinal_frequency_cm-1": 705}, "structure": {"cell": {"a": 6.692, "c": 4.237}, "sites": [["Mg", "8h", 0.1995, 0.3988, 0], ["V", "2a", 0, 0, 0], ["O", "2b", 0, 0, 0.5], ["O", "8h", 0.1035, 0.6944, 0]], "relaxed_in": "r²SCAN+U (U = 1 eV on V)", "starting_structure": "a calculated one from the Alexandria database"}, "ground_state": {"method": "r²SCAN+U", "program": "dft", "energy_above_hull_meV_per_atom": 12, "magnetic_order": "antiferromagnetic"}, "notes_on_the_results": {"notes": ["Of the 6.17 that the ions add to the mean permittivity, 1.71 comes from the vibration at 386 cm⁻¹ (kinetic energy 66% O and 33% Mg), 1.70 from that at 430 cm⁻¹ (69% O, 19% Mg and 12% V) and 1.61 from that at 402 cm⁻¹ (68% O and 31% Mg). The lowest vibration that adds 0.1 or more is at 272 cm⁻¹ (57% V, 25% Mg and 18% O), and adds 0.13. The polar vibrations' mean frequency, weighted by what each adds and taken over inverse squares, is 400 cm⁻¹.", "The lowest optical vibration's kinetic energy is 57% V, 25% Mg and 18% O, and the highest one's 97% O.", "The structure's symmetry forbids piezoelectricity.", "For comparison, the crystal was relaxed again and calculated wholly in PBEsol, with a U of 2.4 eV on V. Its volume there is 0.2% larger. That gives a mean electronic permittivity of 3.71 and a static one of 10.1, with the lowest vibration at 265 cm⁻¹. That relaxation, and any run in PBEsol with phonons or Berry phases, count in this record's times, but not in its values.", "The remaining notes are on the crystal's structure and ground state.", "The lowest calculated mixture of competing phases rests on the fitted energy of V, with which that metal's compounds are usually off by 0.1 eV for each of its atoms, and seldom by over 0.3. Alloys and other metal-rich compounds of V are left out in r²SCAN+U, and one of them might lower the mixture."]}, "run_times": {"this_property": ["r²SCAN+U finite-difference Γ-point phonons with their ground state (40 atoms, 45 k-points, spin-polarised): 35 min on 16 vCPUs (AMD EPYC).", "r²SCAN+U single point with Berry-phase polarisation, 17 runs (40 atoms, 4×4×4 k-mesh, spin-polarised): 84 s to 4.4 min each on 16 vCPUs (AMD EPYC), summing to 61 min.", "HSE06 single point (40 atoms, 3×3×3 k-mesh, spin-polarised): 46 s on 16 vCPUs (AMD EPYC).", "HSE06 DFPT permittivity and Born charges with their ground state (40 atoms, 3×3×3 k-mesh, spin-polarised): 20 min on 32 vCPUs (AMD EPYC).", "PBEsol+U single point (40 atoms, 3×3×3 k-mesh, spin-polarised): 9 s on 4 vCPUs (AMD EPYC).", "PBEsol+U single point (40 atoms, 96 k-points, spin-polarised): 9 s on 16 vCPUs (AMD EPYC).", "PBEsol+U relaxation (40 atoms, 3×3×3 k-mesh, spin-polarised, 5 steps): 7 s on 16 vCPUs (AMD EPYC).", "PBEsol+U single point with band energies, 2 runs (40 atoms, 96 k-points, spin-polarised): 12 s (bands at 3 k-points) and 21 s (bands at 43 k-points) on 16 vCPUs (AMD EPYC).", "PBEsol+U DFPT Γ-point phonons, permittivity and Born charges with their ground state (40 atoms, 45 k-points, 96-point k-mesh for the field's response in a reduced basis, spin-polarised): 18 min on 32 vCPUs (AMD EPYC).", "Together these used 46 vCPU-hours."]}}